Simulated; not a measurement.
{"formula": "BaHgSnS4", "space_group": "Pnn2", "property": "Mössbauer parameters", "of": {"nucleus": "119Sn"}, "method": {"name": "r²SCAN+rVV10", "program": "dft", "known_error": "In our tests its isomer shifts missed 27 measured ones by 0.12 mm/s on average, and its splittings were typically a quarter off, and too large for tin(II)."}, "notes": ["The parameters are for atoms at rest. Velocities are for the γ ray of 23.87 keV. The splitting has the sign of eQVzz, for the excited level's tabulated quadrupole moment Q of −132 mb (Stone, IAEA, INDC(NDS)-0833, 2021).", "The isomer shift is against CaSnO₃ or SnO₂, from the density at the nucleus by a straight line that is fitted to the measured shifts of 27 sites. How well it ranks similar crystals hasn't been tested.", "Spin–orbit coupling is left out, which can move the gradients at and beside Hg and Sn. In our tests it moved some heavy elements' by next to nothing, and Bi's in Bi₂Se₃ by over half.", "The remaining notes are on the crystal's structure and ground state.", "The gap in r²SCAN+rVV10 is typically 20 to 30% too narrow, by our tests."], "caution": "The crystal's structure or ground state is in some doubt; see the notes after the results.", "values": {"sites": {"Sn": {"isomer_shift_mm_per_s": 1.33, "quadrupole_splitting_mm_per_s": 0.88, "Vzz_1e21_V_per_m2": -10.1, "asymmetry": 0.6, "Vzz_axis": "at 28° to its shortest bond (to S)"}}}, "structure": {"cell": {"a": 10.795, "b": 10.88, "c": 6.637}, "sites": [["Ba", "2a", 0, 0, 0.0314], ["Ba", "2b", 0, 0.5, 0], ["Hg", "4c", 0.1754, 0.1971, 0.5523], ["Sn", "4c", 0.2114, 0.7622, 0.5316], ["S", "4c", 0.0495, 0.756, 0.769], ["S", "4c", 0.0964, 0.2567, 0.2299], ["S", "4c", 0.2267, 0.5798, 0.3182], ["S", "4c", 0.2346, 0.9279, 0.3041]], "relaxed_in": "r²SCAN+rVV10", "starting_structure": "a measured one from the Crystallography Open Database"}, "ground_state": {"method": "r²SCAN+rVV10", "program": "dft", "energy_above_hull_meV_per_atom": 3, "magnetic_order": "none"}, "notes_on_the_results": {"notes": ["By Löwdin's projections, Sn's valence shell holds 1.15 s and 1.99 p electrons, of which the p orbital along the axis of Vzz holds 0.69 electrons, and the two across it 0.65 each on average. These counts move charge from anions to cations, so they compare only between sites with like neighbours, and to about 0.03 electron. In our tests an imbalance of under 0.2 electron followed the gradient poorly. In a few test crystals an s electron was worth about +3.6 mm/s of shift, and a p electron −0.4.", "The remaining notes are on the crystal's structure and ground state.", "The crystal's relaxation moved far from the starting structure."]}, "run_times": {"this_property": ["r²SCAN+rVV10 single point with electric field gradients (28 atoms, 54 k-points): 32 s on 16 vCPUs (AMD EPYC).", "r²SCAN+rVV10 single point (28 atoms, 54 k-points): 48 s on 16 vCPUs (AMD EPYC).", "Together these used 21 vCPU-minutes."]}}